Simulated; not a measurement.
{"formula": "C14H13BrN2OS", "space_group": "P-1", "property": "spin–orbit splittings at the band edges", "method": {"name": "r²SCAN with spin–orbit coupling", "program": "dft", "known_error": "In our tests on 11 semiconductors with no atom heavier than tellurium, r²SCAN's split-off energies were typically 5% under the measured ones (in Carrier and Wei, arXiv:cond-mat/0403409), while its gaps are usually too narrow, and its spin splittings have had only one test against measurement (Sakano et al., arXiv:1205.3005)."}, "notes": ["The bands, and so the gap, were made self-consistent with spin–orbit coupling, with no atom moved.", "The crystal has an inversion, which with time reversal keeps every level twofold, so no band's spins are split.", "Coordinates of k are in the reciprocal axes of the conventional cell.", "The remaining notes are on the crystal's structure and ground state.", "In a crystal of molecules, the gap in r²SCAN+rVV10 was typically 35 to 45% narrower than by G₀W₀ in our tests."], "values": {"r²SCAN_gap_without_the_coupling_eV": 2.75, "r²SCAN_gap_with_the_coupling_eV": 2.75, "valence_top_at": "near k = (0.38, −0.54, 0.67)", "conduction_bottom_at": "zone-boundary point k = (0.5, −0.5, 0)", "valence_spin_splitting_meV": 0, "valence_spin_splitting_coefficient_α_eV_Å": 0, "conduction_spin_splitting_meV": 0, "conduction_spin_splitting_coefficient_α_eV_Å": 0}, "structure": {"cell": {"a": 6.98, "b": 7.99, "c": 12.927, "alpha": 105.4, "beta": 91.68, "gamma": 103.27}, "sites": [["C", "2i", 0.0131, 0.3721, 0.1159], ["C", "2i", 0.0717, 0.4968, 0.2162], ["C", "2i", 0.1566, 0.3268, 0.0494], ["C", "2i", 0.2708, 0.5778, 0.2491], ["C", "2i", 0.2722, 0.8741, 0.6782], ["C", "2i", 0.2996, 1.0043, 0.3134], ["C", "2i", 0.3323, 0.7209, 0.3563], ["C", "2i", 0.3312, 0.2769, 0.5763], ["C", "2i", 0.3565, 0.4019, 0.0817], ["C", "2i", 0.3736, 0.0425, 0.6532], ["C", "2i", 0.3921, 0.1698, 0.281], ["C", "2i", 0.404, 0.8291, 0.7576], ["C", "2i", 0.4123, 0.529, 0.181], ["C", "2i", 0.4256, 0.8996, 0.3397], ["H", "2i", 0.0384, 0.4664, 0.7305], ["H", "2i", 0.1419, 0.6884, 0.9107], ["H", "2i", 0.1081, 0.1046, 0.6245], ["H", "2i", 0.1296, 0.8866, 0.7077], ["H", "2i", 0.2005, 0.7288, 0.3993], ["H", "2i", 0.2372, 0.765, 0.6028], ["H", "2i", 0.2883, 0.1834, 0.2207], ["H", "2i", 0.3354, 0.6975, 0.767], ["H", "2i", 0.4003, 0.2836, 0.3521], ["H", "2i", 0.4171, 0.9271, 0.8366], ["H", "2i", 0.4138, 0.5756, 0.4581], ["H", "2i", 0.4666, 0.3631, 0.0294], ["H", "2i", 0.4314, 0.4095, 0.7955], ["O", "2i", 0.1185, 0.9607, 0.3178], ["N", "2i", 0.2574, 0.1384, 0.6193], ["N", "2i", 0.4729, 0.6755, 0.424], ["S", "2i", 0.1777, 0.3749, 0.5245], ["Br", "2i", 0.0768, 0.1666, 0.9097]], "relaxed_in": "r²SCAN+rVV10", "starting_structure": "a measured one from the Crystallography Open Database"}, "ground_state": {"method": "r²SCAN+rVV10", "program": "dft", "energy_above_hull_meV_per_atom": 212, "magnetic_order": "none"}, "notes_on_the_results": {"notes": ["Without the coupling, neither edge is a threefold level that lies clear of the other bands, so no split-off energy is given.", "The remaining notes are on the crystal's structure and ground state.", "Its volume ends 6% smaller than in the measured structure from which it began. The calculation leaves out thermal and zero-point expansion."]}, "run_times": {"this_property": ["r²SCAN single point, 2 runs (64 atoms): 14 s (18 k-points) and 37 s (72 k-points) on 16 vCPUs (Intel Xeon).", "r²SCAN single point with band energies, 2 runs (64 atoms, 18 k-points): 32 s (bands at 44 k-points) and 56 s (bands at 95 k-points) on 16 vCPUs (Intel Xeon).", "r²SCAN+SOC single point with band energies (64 atoms, 18 k-points, with a search for the band edges over many further k-points): 20 s on 16 vCPUs (AMD EPYC).", "Together these used 42 vCPU-minutes."]}}